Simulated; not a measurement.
{"formula": "Mg3HgS4", "space_group": "Pmn2_1", "property": "point defect", "of": {"defect": "interstitial H"}, "method": {"name": "r²SCAN supercell at one k-point, searched from several starting structures in PBEsol, corrected for its size, and set against HSE06's band edges", "program": "VASP 6.6.1, with our DFT code for the band edges and the permittivity, and pydefect 0.10.1 for the correction", "known_error": "This sort of defect wasn't checked systematically, but donors' levels deeper than 0.1 eV were 0.4 eV from measured ones on average, and anion vacancies' 0.6 eV; formation energies were 0.5 eV off for Schottky and Frenkel pairs, nearly all in halides, and a like calculation of neutral oxygen vacancies was 0.8 eV off."}, "notes": ["Charges from +1 to −1 were calculated, in a supercell of 48 atoms whose images lie 9.6 Å apart. There, at one mean-value k-point, away from Γ, VASP relaxed ten defect structures with PBEsol, and then, with r²SCAN, the best at each charge that the defect held. A relaxation stops, often at its first step in the second functional, once it is predicted to gain under 4 meV more in the first or 8 meV in the second, and that gain is counted. One that runs out of steps may have up to 50 meV left. The size correction (after Kumagai and Oba) uses a static permittivity of 8.0 to 8.7 by axis.", "Only its likeliest places were calculated, so a lower one may have been missed. Only the nearest neighbours are listed, so longer bonds may be left out. HSE06 often makes so wide a gap too narrow, by a few tenths of an eV or, in the widest, by over 2 eV, so levels may lie further from one edge or both than is given, and one just inside the true gap may be missed. The edges' error also passes into the formation energies of charged states, and of those with a shallow or localised carrier.", "The remaining notes are on the crystal's structure and ground state.", "The gap in r²SCAN is typically 20 to 30% too narrow, by our tests."], "caution": "Some of these results are doubtful; see the notes after them.", "values": {"host_band_gap_eV": 3.22, "stable_charges": null, "transition_levels": [{"charges": "+1/0", "above_valence_band_eV": null, "below_conduction_band_eV": null}, {"charges": "0/-1", "above_valence_band_eV": null, "below_conduction_band_eV": null}], "formation_energy_with_fermi_level_at_valence_band_top_eV": {"+1": -0.47, "0": null, "-1": 4.67}, "formation_energy_with_fermi_level_in_mid_gap_eV": null, "growth_for_these_energies": {"favours_the_defect": "most", "chemical_potentials_from_elements_at_0_K_eV": {"H": -0.71}, "in_equilibrium_with": ["H₂ gas at 1000 K and 1 bar"]}, "unpaired_electrons": {"+1": 0, "0": 1, "-1": 0}}, "structure": {"cell": {"a": 8.114, "b": 7.025, "c": 6.585}, "sites": [["Mg", "2a", 0, 0.1684, 0], ["Mg", "4b", 0.2501, 0.6662, 0.0005], ["Hg", "2a", 0, 0.8333, 0.4975], ["S", "2a", 0, 0.1791, 0.6277], ["S", "2a", 0, 0.8351, 0.1064], ["S", "4b", 0.2413, 0.3389, 0.1282]], "relaxed_in": "r²SCAN", "starting_structure": "a calculated one from the Alexandria database"}, "ground_state": {"method": "r²SCAN", "program": "our DFT code", "energy_above_hull_meV_per_atom": 29, "magnetic_order": "none"}, "notes_on_the_results": {"notes": ["Aligned by the mean electrostatic potential, HSE06's valence-band top lies 0.41 eV below r²SCAN's, and its conduction-band bottom 0.14 eV above r²SCAN's, whose gap is 2.67 eV with the supercell's settings. These values leave out spin–orbit coupling, which hardly changes the ground state's gap. Unless it is said below, a deep level stays put while those edges move, so its depth changes by that edge's shift.", "At a charge of +1, it has 1 S at 1.36 Å. At a charge of −1, it has 1 Hg at 2.02 Å and 2 Mg at 2.05 Å. At a charge of 0 the defect has the localised electron. 45% of its orbital is on one Hg, with 43% in all on three S nearby. The Hg's 3 bonds to S, of 2.48 Å, lengthen by 0.23 Å. The Hg moves 0.68 Å relative to those neighbours.", "The following capture's numbers are only for information, and aren't settled, since the energy of one of its two charges isn't. At a charge of 0 the defect can capture a hole from the valence-band top, which frees 2.48 eV. The atoms then move, by 8.5 amu^½ Å in mass-weighted distance, and give 0.98 eV to phonons, so the emission peaks at 1.50 eV. Of that relaxation, 0.19 eV is the correction for the cell's size, mostly for the ions' polarisation beyond it. The motion and its forces are only those within the cell. By the forces that set off that motion, the phonons' mean energy is 31 meV, and so the Huang–Rhys factor is 32. That makes the band 0.41 eV wide at half its height in the cold, and 0.56 eV at 300 K. The two states' parabolas cross 0.57 eV up, which is the classical barrier to capture without light. Any error in HSE06's gap passes into these energies.", "At a charge of 0 the electron is loosely trapped. In our tests such ones came out up to 1.1 eV deeper than in HSE06, so that charge's energy and levels aren't settled. That charge may be the lowest in mid-gap, so the energy there isn't settled.", "These numbers aren't settled, and are only for information. The charges that came out stable are +1, 0 and −1. With the Fermi level at the valence-band top, the formation energy came out at 2.01 eV at a charge of 0. A localised carrier's energy is from an orbital of the distorted cell without it, and moves with its band edge from r²SCAN to HSE06. Counted from the valence-band top, the runs put the level (+1/0) at 2.48 eV and the level (0/−1) at 2.67 eV. In mid-gap the formation energy came out at 1.14 eV.", "H₂ is taken as no richer than at 1000 K and 1 bar, and all else is at 0 K. Steam and hydrogen's other gaseous compounds are counted only as solids at 0 K, so in a crystal that hydrogen reduces easily the true formation energy is higher. With the Fermi level less than 0.47 eV above the valence-band top its energy is below zero, so it would form until it had pushed the Fermi level back."]}, "run_times": {"this_property": ["Our DFT code, r²SCAN single point (16 atoms, 36 k-points): 15 s on 4 vCPUs (AMD EPYC).", "Our DFT code, HSE06 single point (16 atoms, 36 k-points): 96 s on 16 vCPUs (AMD EPYC).", "Our DFT code, r²SCAN single point with band energies (16 atoms, 54 k-points, bands at 4 k-points): 17 s on 4 vCPUs (AMD EPYC).", "Our DFT code, r²SCAN DFPT Γ-point phonons, permittivity and Born charges with their ground state (16 atoms, 48 k-points, further k-points of its own for the field's response): 66 s on 16 vCPUs (AMD EPYC).", "pydefect, finite-size charge corrections, 14 runs: 2 to 3 s each on 4 vCPUs, summing to 30 s.", "Its runs, timed or not, include those on the perfect crystal, and any on an element, but not those behind its hull of competing phases."]}}